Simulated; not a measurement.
{"formula": "Ca3MoN3", "space_group": "Cmcm", "property": "band gap", "method": {"name": "HSE06, without phonons or spin–orbit coupling", "program": "dft", "known_error": "We have no test on such magnets, and in our tests on 44 magnetic insulators of 3d metals HSE06 missed the measured gap by 0.7 eV on average."}, "notes": ["Whether the gap is direct is judged in the zone of the magnetic cell, which is twice as large as the crystal's primitive cell and folds its bands.", "An atomic sphere holds only a third to three quarters of a 4d or 5d ion's spin.", "The remaining notes are on the crystal's structure and ground state.", "r²SCAN can give a metal moments that are too large, or that the real one lacks, and can choose the wrong order."], "caution": "Some of these results are doubtful; see the notes after them.", "structure": {"cell": {"a": 8.665, "b": 10.364, "c": 5.085}, "sites": [["Ca", "4c", 0, 0.1077, 0.25], ["Ca", "8g", 0.2182, 0.3852, 0.25], ["Mo", "4c", 0, 0.6893, 0.25], ["N", "4c", 0, 0.8749, 0.25], ["N", "8g", 0.2034, 0.6238, 0.25]], "relaxed_in": "r²SCAN", "starting_structure": "a calculated one from the Open Quantum Materials Database"}, "values": {"band_gap_eV": 0.58, "gap_type": "indirect", "least_direct_gap_eV": 0.68, "sizes_of_the_largest_moments_within_atomic_spheres_μB": {"Mo": 0.33}}, "ground_state": {"method": "r²SCAN", "program": "dft", "energy_above_hull_meV_per_atom": 0, "band_gap_eV": 0.0, "magnetic_order": "antiferromagnetic"}, "notes_on_the_results": {"notes": ["HSE06 can hold up moments and open a false gap in a compound of a 4d or 5d metal that is really a metal, as many ruthenates and molybdates are.", "The structure was relaxed as a metal's, since r²SCAN leaves it no gap.", "The remaining notes are on the crystal's structure and ground state.", "Learned potentials relaxed some other structures of this formula and put them higher, and DFT didn't calculate them, so one may still be lower.", "The ground state's bands, in r²SCAN, touch or overlap only slightly, and that functional can close a real gap."]}, "run_times": {"this_property": ["HSE06 single point with band energies (28 atoms, 32 k-points, bands at 2 k-points, spin-polarised): 74 s on 32 vCPUs (AMD EPYC).", "PBEsol+U single point, 4 runs (28 atoms, 8 k-points, spin-polarised): 11 to 17 s each on 4 vCPUs (AMD EPYC), summing to 60 s.", "PBEsol+U search for the lowest filling of the orbitals (28 atoms, 8 k-points, spin-polarised, light settings): 32 s on 4 vCPUs (AMD EPYC).", "HSE06 single point with band energies, 2 runs (28 atoms, 32 k-points, spin-polarised): 58 s (bands at 4 k-points) and 59 s (bands at 2 k-points) on 32 vCPUs (AMD EPYC).", "Together these used 1.8 vCPU-hours."]}}